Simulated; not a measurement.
{"formula": "LaCuOSe", "space_group": "P4/nmm", "property": "the gap and the moments in a hybrid functional", "method": {"name": "a hybrid functional, starting from the crystal as relaxed in r²SCAN", "program": "dft", "settings": {"hybrid": "r2SCANh"}, "run_in": "r²SCANh", "as_run": ["The DFT code calculated the crystal as relaxed in r²SCAN, with no atom moved, in r²SCANh, which has 10% exact exchange at every range, with the rest of exchange and correlation from r²SCAN."], "in_general": "Bands and any moments are made self-consistent in the hybrid from the ground state's magnetic order, with atoms held and without spin–orbit coupling. The less a crystal screens, the more exact exchange it needs. In our tests against 125 nonmagnetic solids' measured gaps, HSE06 was mostly nearer where PBE0 gave under 5 eV, which averaged 0.5 too wide. PBE0 was nearer above. Beyond 6.5 eV both fell short. The DFT code gives the levels and the moments, and our own scripts find the band edges among them."}, "notes": ["The DFT code calculated the crystal as relaxed in r²SCAN, with no atom moved, in r²SCANh, which has 10% exact exchange at every range, with the rest of exchange and correlation from r²SCAN."], "values": {"band_gap_by_r²SCANh_in_eV": 2.58}, "structure": {"origin_choice": 2, "cell": {"a": 4.057, "c": 8.815}, "sites": [["La", "2c", 0.25, 0.25, 0.3596], ["Cu", "2a", 0.75, 0.25, 0], ["O", "2b", 0.75, 0.25, 0.5], ["Se", "2c", 0.25, 0.25, 0.8331]], "relaxed_in": "r²SCAN", "starting_structure": "a measured one from the Crystallography Open Database"}, "notes_on_the_results": {"notes": ["Band gap (r²SCANh): 2.58 eV, direct, at Γ. r²SCAN's own gap is 1.84 eV, and direct."]}, "run_times": {"this_calculation": ["r²SCANh single point with band energies (8 atoms, 64 k-points, bands at 2 k-points): 17 s on 16 vCPUs (AMD EPYC)."]}}